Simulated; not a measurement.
{"formula": "(N2H6)(BF4)2", "space_group": "P-1", "property": "orbital make-up of the electronic states", "method": {"name": "r²SCAN+rVV10, with Löwdin's projections of the states", "program": "our DFT code", "known_error": "In our tests on 61 crystals, our DFT code and VASP agreed within 0.05 eV on a centre and 1 point on a share nine times in ten, but another choice of orbitals often changes a share by 10 to 60% of itself, and typically moves a centre by 0.1 eV, or by 0.3 for an early metal's d and 0.7 for a metal's p."}, "notes": ["Our DFT code projects the states on free atoms' orbitals, made orthogonal by Löwdin's method, and our own script averages over energy, so counts and shares are approximate.", "A shell's centre is the mean energy of the middle 80% of its filled states, over all its element's atoms, and its marks are the means around their 10% and 90% points. Its count includes its share of the bonds, so a formally empty shell has one too.", "What a shell has below the lowest energy that is counted, as in the 2s bands of N, O and F, is left out, so its count can be short.", "Energies are from the valence-band top, and states are counted down to −12 eV. A shell may have gaps between its marks, so its centre is a mean and needn't be a level. Weight in a distant band can pull a mark far out, and the centre too.", "The shares of the highest filled and the lowest empty state are means over any states that are degenerate with them. Those within 0.3 eV can differ, since a flatter band nearby can outweigh that state.", "The remaining notes are on the crystal's structure and ground state.", "In a crystal of molecules, the gap in r²SCAN+rVV10 was typically 35 to 45% narrower than by G₀W₀ in our tests."], "caution": "Some of these results are doubtful; see the notes after them.", "values": {"filled_shells": {"B 2p": {"electrons_per_atom": 0.8, "centre_eV": -4.04, "lower_mark_eV": -4.8, "upper_mark_eV": -3.1}, "N 2p": {"electrons_per_atom": 3.7, "centre_eV": -6.22, "lower_mark_eV": -8.0, "upper_mark_eV": -3.1}, "H 1s": {"electrons_per_atom": 0.4, "centre_eV": -6.08, "lower_mark_eV": -7.9, "upper_mark_eV": -3.7}, "F 2p": {"electrons_per_atom": 5.6, "centre_eV": -1.85, "lower_mark_eV": -4.8, "upper_mark_eV": -0.2}}, "shares_within_0.3_eV_of_the_valence_band_top_percent": {"F 2p": 99, "N 2p": 1}, "shares_within_0.3_eV_of_the_conduction_band_bottom_percent": {"N 2p": 47, "H 1s": 11, "B 2p": 3, "F 2p": 1, "the rest": 38}, "shares_of_the_highest_filled_state_percent": {"F 2p": 99, "N 2p": 1}, "shares_of_the_lowest_empty_state_percent": {"H 1s": 41, "N 2p": 4, "the rest": 55}}, "structure": {"cell": {"a": 5.198, "b": 5.115, "c": 6.394, "alpha": 106.16, "beta": 108.02, "gamma": 96.37}, "sites": [["B", "2i", 0.1426, 0.2445, 0.3196], ["N", "2i", 0.4661, 0.6346, 0.0213], ["H", "2i", 0.3317, 0.6422, 0.1119], ["H", "2i", 0.3557, 0.2116, 0.8789], ["H", "2i", 0.3717, 0.6612, 0.8634], ["F", "2i", 0.1275, 0.8991, 0.7234], ["F", "2i", 0.1125, 0.451, 0.2112], ["F", "2i", 0.2808, 0.3672, 0.5578], ["F", "2i", 0.2859, 0.0617, 0.2218]], "relaxed_in": "r²SCAN+rVV10", "starting_structure": "a calculated one from the Materials Project"}, "ground_state": {"method": "r²SCAN+rVV10", "program": "our DFT code", "energy_above_hull_meV_per_atom": 51, "magnetic_order": "none"}, "notes_on_the_results": {"notes": ["The rest of the states lies in shells that aren't named, such as most elements' outer s, or in no orbital, as between the atoms. At the lowest empty state it is so large that the named shells are a poor description."]}, "run_times": {"this_property": ["Our DFT code, r²SCAN+rVV10 single point with density of states (18 atoms, 150 k-points, 1,440-point k-mesh for the density of states): 26 s on 16 vCPUs (AMD EPYC)."]}}